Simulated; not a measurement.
{"formula": "LaY3Cr4O12", "space_group": "Pm", "property": "band gap and magnetic moments under pressure", "method": {"name": "r²SCAN+U (U = 1 eV on Cr), from cells of slightly less and more volume with the shape and atoms relaxed, at 0 K", "program": "dft", "known_error": "In our tests of r²SCAN on nine mostly stiff crystals without moments, the gap's dE/d ln V was on average 1.0 eV from the measured one and its dE/dP 7 meV per GPa, though a soft crystal's error per GPa can be many times that, and those tests say nothing of a magnet's slopes."}, "notes": ["The remaining notes are on the crystal's structure and ground state.", "In our tests on oxides, the gap in r²SCAN with a U missed measured ones by 0.5 eV on average, and was about as often too wide as too narrow.", "r²SCAN+U can choose the wrong magnetic order, or give one to a crystal that really has none."], "values": {"gap_slope_with_pressure_meV_per_GPa": 6.2, "gap_slope_with_log_volume_eV": -1.24, "least_direct_gap_slope_with_log_volume_eV": -1.4, "log_moment_slope_with_log_volume": 0.25, "hydrostatic_bulk_modulus_GPa": 201}, "structure": {"cell": {"a": 5.317, "b": 7.621, "c": 5.53, "beta": 90.06}, "sites": [["La", "1a", 0.0008, 0, -0.0003], ["Y", "1a", 0.4741, 0, 0.5125], ["Y", "1b", 0.5067, 0.5, 0.3907], ["Y", "1b", 0.9749, 0.5, 0.8854], ["Cr", "2c", 0.4898, 0.2542, 0.9523], ["Cr", "2c", 0.9928, 0.2534, 0.4504], ["O", "1a", 0.5647, 0, 0.9167], ["O", "1a", 0.8883, 0, 0.4368], ["O", "1b", 0.0952, 0.5, 0.4832], ["O", "1b", 0.3853, 0.5, 0.9903], ["O", "2c", 0.1961, 0.209, 0.7428], ["O", "2c", 0.3006, 0.2021, 0.2573], ["O", "2c", 0.6933, 0.3063, 0.6559], ["O", "2c", 0.7929, 0.3066, 0.1527]], "relaxed_in": "r²SCAN+U (U = 1 eV on Cr)", "starting_structure": "a guess, made by putting other elements into another crystal's structure, and relaxing or resizing it with learned potentials"}, "ground_state": {"method": "r²SCAN+U", "program": "dft", "energy_above_hull_meV_per_atom": 13, "band_gap_eV": 2.96, "magnetic_order": "antiferromagnetic"}, "notes_on_the_results": {"notes": ["With 2% less and more volume (steps of 0.02 in ln V), and the shape and atoms relaxed, in the same magnetic order, the pressure changes by +4.19 and −3.84 GPa, which is a bulk modulus of 201 GPa. Each 1% of volume changes a by 0.31%, b by 0.35% and c by 0.34%, and the angles too.", "The r²SCAN+U gap changes by +23 meV when squeezed and by −26 meV when stretched, so dE/d ln V is −1.24 eV and dE/dP is 6.2 meV per GPa.", "The least direct gap changes by +27 meV when squeezed and by −29 meV when stretched, so its dE/d ln V is −1.40 eV and its dE/dP is 7.0 meV per GPa.", "The integral of the spin density's size, which is 0.60 μB per atom, changes by −0.50% when squeezed and by +0.51% when stretched, so d ln m/d ln V is 0.25."]}, "run_times": {"this_property": ["r²SCAN+U relaxation in a fixed cell, 7 runs (20 atoms, 180 k-points, spin-polarised): from 51 s (1 step) to 2.0 min (4 steps) on 16 vCPUs (AMD EPYC), summing to 10 min.", "r²SCAN+U single point with band energies, 3 runs (20 atoms, 180 k-points, bands at 100 k-points, spin-polarised): 57 to 62 s each on 16 vCPUs (AMD EPYC), summing to 3.0 min.", "Together these used 3.5 vCPU-hours."]}}